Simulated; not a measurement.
{"series": "Ni(CH2CHCH2)2* → Ni(CH2CHCH2)(CH2CHCH)* + H*, on the clean faces of conductors", "what_changes": "the face", "about": "These values are gathered from the members' own records, and the series may have further members that aren't given here. A pair of members is compared in the methods that have both. The methods disagree on it if two put it in opposite orders, each by more than any stated margin, and it's otherwise too close to tell if one is within that margin. Signs are counted likewise. A percentage is null where the mean size is within the margin. Agreement between methods doesn't show that they're right.", "quantities": [{"quantity": "the reaction's energy, in eV", "methods_and_checks": ["Plane-wave PAW DFT. rev-vdW-DF2 made the structures and vibrations, from starts that learned potentials proposed, and r²SCAN+rVV10, optB88-vdW and RPBE are single points on those structures. optB88-vdW is close kin to rev-vdW-DF2, so their agreement shows little, and RPBE has no dispersion, so it binds large fragments too weakly. A star marks what is adsorbed. Each fragment is alone in its cell on a clean face, where a film that grows is crowded and rough. Energies are electronic, with no zero-point energy unless they say so. Against 9 binding energies of H, O and small molecules on Ru, Rh and Ir, derived from measurements, the mean absolute error was 0.33 eV (29% of the mean size) in rev-vdW-DF2, 0.49 (43%) in r²SCAN+rVV10, 0.33 (29%) in optB88-vdW and 0.29 (25%) in RPBE. In rev-vdW-DF2, all of them were too strong. RPBE's error is mostly that of NH₃ and two alkanes, which it binds too weakly or not at all. In rev-vdW-DF2, 7 differences between them of over 0.2 eV (0.61 on average) were 25% off, and 100% had the right sign. So rev-vdW-DF2 missed our pass mark (0.2 eV and 25%, with differences under 50% off and 85% right in sign). Trends between faces are barely tested. No measured case had a halogen, a precursor or a large ligand, or was on Mo or a compound. In all 26 whole reactions that were checked against tabulated enthalpies (of metal halides, carbonyls and RuO₄), all four methods put the way from the gaseous precursor to the film too far uphill, by a mean 1.6 to 1.9 eV a molecule (47% to 57% of the mean size). Their spread doesn't show this error, and how it's shared among the steps is unknown."], "members": [{"member": "Ni(111)", "rev-vdW-DF2": -0.48, "r²SCAN+rVV10": -0.52, "optB88-vdW": -0.47, "RPBE": -0.61}, {"member": "NiAl(100)", "rev-vdW-DF2": -0.74, "r²SCAN+rVV10": -0.78, "optB88-vdW": -0.82, "RPBE": -0.73}, {"member": "NiAl(110)", "rev-vdW-DF2": -0.47, "r²SCAN+rVV10": -0.69, "optB88-vdW": -0.31, "RPBE": -0.46}, {"member": "NiSi(010)", "rev-vdW-DF2": -0.02, "r²SCAN+rVV10": -0.04, "optB88-vdW": -0.11, "RPBE": -0.04}, {"member": "NiSi(111)", "rev-vdW-DF2": -0.7, "r²SCAN+rVV10": -0.88, "optB88-vdW": -0.68, "RPBE": -0.64}, {"member": "NiSi₂(111)", "rev-vdW-DF2": 0.16, "r²SCAN+rVV10": -0.01, "optB88-vdW": 0.17, "RPBE": 0.18}, {"member": "Ni₂Al₃(10-11)", "rev-vdW-DF2": -0.69, "r²SCAN+rVV10": -0.81, "optB88-vdW": -0.68, "RPBE": -0.67}, {"member": "δ-Ni₂Si(100)", "rev-vdW-DF2": 0.28, "r²SCAN+rVV10": 0.25, "optB88-vdW": 0.36, "RPBE": 0.33}], "agreement": {"margin": 0.05, "all methods but RPBE": {"on_each_member's_sign": {"agree": 6, "disagree": 0, "too_close_to_tell": 2}, "on_each_pair's_order": {"agree": 23, "disagree": 2, "too_close_to_tell": 3}}, "all methods": {"on_each_member's_sign": {"agree": 6, "disagree": 0, "too_close_to_tell": 2}, "on_each_pair's_order": {"agree": 22, "disagree": 2, "too_close_to_tell": 4}}, "r²SCAN+rVV10 against rev-vdW-DF2": {"on_each_member's_sign": {"agree": 6, "disagree": 0, "too_close_to_tell": 2}, "on_each_pair's_order": {"agree": 23, "disagree": 0, "too_close_to_tell": 5}, "mean_difference": -0.103, "mean_absolute_difference_as_percent_of_the_mean_size": 23.2, "mean_absolute_difference_in_changes_between_members_as_percent_of_their_mean_size": 19.5}, "optB88-vdW against rev-vdW-DF2": {"on_each_member's_sign": {"agree": 7, "disagree": 0, "too_close_to_tell": 1}, "on_each_pair's_order": {"agree": 24, "disagree": 0, "too_close_to_tell": 4}, "mean_difference": 0.015, "mean_absolute_difference_as_percent_of_the_mean_size": 13.0, "mean_absolute_difference_in_changes_between_members_as_percent_of_their_mean_size": 19.2}, "RPBE against rev-vdW-DF2": {"on_each_member's_sign": {"agree": 7, "disagree": 0, "too_close_to_tell": 1}, "on_each_pair's_order": {"agree": 23, "disagree": 0, "too_close_to_tell": 5}, "mean_difference": 0.0025, "mean_absolute_difference_as_percent_of_the_mean_size": 9.0, "mean_absolute_difference_in_changes_between_members_as_percent_of_their_mean_size": 12.8}}}, {"quantity": "the barrier, as the rise from the reactants to the highest of them, the top and the products, in eV", "methods_and_checks": ["Plane-wave PAW DFT. rev-vdW-DF2 made the structures and vibrations, from starts that learned potentials proposed, and r²SCAN+rVV10, optB88-vdW and RPBE are single points on those structures. optB88-vdW is close kin to rev-vdW-DF2, so their agreement shows little, and RPBE has no dispersion, so it binds large fragments too weakly. A star marks what is adsorbed. Each fragment is alone in its cell on a clean face, where a film that grows is crowded and rough. Energies are electronic, with no zero-point energy unless they say so. Against 15 barriers of small molecules on Ru, Rh, Ir and NiAl, derived from measurements (three are those of functionals that match molecular beams, one of them RPBE), the mean absolute error was 0.41 eV (46% of the mean size) in rev-vdW-DF2, 0.50 (55%) in r²SCAN+rVV10, 0.35 (39%) in optB88-vdW and 0.16 (18%) in RPBE. On average rev-vdW-DF2 put the 7 from the gas 0.56 eV (77%) too low, the 5 splittings on the surface 0.29 eV (31%) too low and the 3 recombinations 0.28 eV (22%) too high. In rev-vdW-DF2, 29 differences between them of over 0.2 eV (0.87 on average) were 58% off, and 86% had the right sign. So rev-vdW-DF2 missed our pass mark (0.2 eV and 25%, with differences under 50% off and 85% right in sign). RPBE met it. Trends between faces are barely tested. No measured case had a halogen, a precursor or a large ligand, or was on Mo or a silicide. In all 26 whole reactions that were checked against tabulated enthalpies (of metal halides, carbonyls and RuO₄), all four methods put the way from the gaseous precursor to the film too far uphill, by a mean 1.6 to 1.9 eV a molecule (47% to 57% of the mean size). Their spread doesn't show this error, and how it's shared among the steps is unknown."], "members": [{"member": "Ni(111)", "note": "On PET-MAD the molecule broke as it landed in 15 of 112 tries, so it probably also has a faster way to split than this one.", "rev-vdW-DF2": 0.53, "r²SCAN+rVV10": 0.54, "optB88-vdW": 0.57, "RPBE": 0.6}, {"member": "NiAl(100)", "rev-vdW-DF2": 0.75, "r²SCAN+rVV10": 0.74, "optB88-vdW": 0.78, "RPBE": 0.81}, {"member": "NiAl(110)", "rev-vdW-DF2": 0.64, "r²SCAN+rVV10": 0.57, "optB88-vdW": 0.77, "RPBE": 0.75}, {"member": "NiSi(010)", "rev-vdW-DF2": 1.05, "r²SCAN+rVV10": 1.15, "optB88-vdW": 1.06, "RPBE": 1.08}, {"member": "NiSi(111)", "rev-vdW-DF2": 1.21, "r²SCAN+rVV10": 1.24, "optB88-vdW": 1.21, "RPBE": 1.26}, {"member": "NiSi₂(111)", "rev-vdW-DF2": 1.34, "r²SCAN+rVV10": 1.38, "optB88-vdW": 1.38, "RPBE": 1.41}, {"member": "Ni₂Al₃(10-11)", "rev-vdW-DF2": 0.81, "r²SCAN+rVV10": 0.82, "optB88-vdW": 0.82, "RPBE": 0.93}, {"member": "δ-Ni₂Si(100)", "rev-vdW-DF2": 0.75, "r²SCAN+rVV10": 0.75, "optB88-vdW": 0.83, "RPBE": 0.82}], "agreement": {"margin": 0.05, "all methods but RPBE": {"on_each_member's_sign": {"agree": 8, "disagree": 0}, "on_each_pair's_order": {"agree": 22, "disagree": 0, "too_close_to_tell": 6}}, "all methods": {"on_each_member's_sign": {"agree": 8, "disagree": 0}, "on_each_pair's_order": {"agree": 22, "disagree": 0, "too_close_to_tell": 6}}, "r²SCAN+rVV10 against rev-vdW-DF2": {"on_each_member's_sign": {"agree": 8, "disagree": 0}, "on_each_pair's_order": {"agree": 26, "disagree": 0, "too_close_to_tell": 2}, "mean_difference": 0.0137, "mean_absolute_difference_as_percent_of_the_mean_size": 3.8, "mean_absolute_difference_in_changes_between_members_as_percent_of_their_mean_size": 16.1}, "optB88-vdW against rev-vdW-DF2": {"on_each_member's_sign": {"agree": 8, "disagree": 0}, "on_each_pair's_order": {"agree": 23, "disagree": 0, "too_close_to_tell": 5}, "mean_difference": 0.0425, "mean_absolute_difference_as_percent_of_the_mean_size": 4.8, "mean_absolute_difference_in_changes_between_members_as_percent_of_their_mean_size": 14.3}, "RPBE against rev-vdW-DF2": {"on_each_member's_sign": {"agree": 8, "disagree": 0}, "on_each_pair's_order": {"agree": 27, "disagree": 0, "too_close_to_tell": 1}, "mean_difference": 0.0725, "mean_absolute_difference_as_percent_of_the_mean_size": 8.2, "mean_absolute_difference_in_changes_between_members_as_percent_of_their_mean_size": 10.1}}}]}